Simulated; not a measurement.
{"formula": "TbIrGe", "space_group": "Pnma", "property": "Mössbauer parameters", "of": {"nucleus": "193Ir"}, "method": {"name": "r²SCAN", "program": "our DFT code", "known_error": "These runs use's own PAW data, which differ from the ground state's."}, "notes": ["Spin–orbit coupling is left out, which can move the gradients at and beside Ir. In our tests it moved some heavy elements' by next to nothing, and Bi's in Bi₂Se₃ by over half.", "Where the asymmetry is near 1, the signs and Vzz's axis say little.", "The remaining notes are on the crystal's structure and ground state.", "Tb is calculated as trivalent, with its 4f electrons held in the core, so their moment and levels are left out. Its PAW file is pslibrary's, regenerated with an added f projector that was set by agreement with VASP.", "The ground state's values with spin–orbit coupling are our DFT code's without it, plus the changes that VASP finds in r²SCAN, since our DFT code can't add it with our PAW files that hold 4f electrons in the core."], "values": {"sites": {"Ir": {"isomer_shift_mm_per_s": 0.0, "quadrupole_splitting_mm_per_s": 2.4, "Vzz_1e21_V_per_m2": 13.9, "asymmetry": 0.86, "Vzz_axis": "at 19° to its shortest bond (to Ge)"}}}, "structure": {"cell": {"a": 6.904, "b": 4.307, "c": 7.563}, "sites": [["Tb", "4c", 0.002, 0.25, 0.1922], ["Ir", "4c", 0.1594, 0.25, 0.567], ["Ge", "4c", 0.294, 0.25, 0.8919]], "relaxed_in": "r²SCAN", "starting_structure": "a calculated one from the Materials Project"}, "ground_state": {"method": "r²SCAN", "program": "our DFT code", "energy_above_hull_meV_per_atom": 0, "magnetic_order_without_4f_moments": "none"}, "notes_on_the_results": {"notes": ["The parameters are for atoms at rest. Velocities are for the γ ray of 73 keV. The splitting has the sign of eQVzz, for the ground level's tabulated quadrupole moment Q of +751 mb (Stone, IAEA, INDC(NDS)-0833, 2021).", "By Löwdin's projections in our DFT code, Ir's d orbitals hold 8.06 electrons, and dxy + dx²−y² − (dxz + dyz)/2 − dz² is +0.07, with z along the axis of Vzz. These counts move charge from anions to cations, so they compare only between sites with like neighbours, and to about 0.03 electron. A positive imbalance makes Vzz more positive, but uneven p orbitals, which aren't counted, often outweigh it.", "The isomer shift is against Ir metal, from the density at the nucleus by a straight line that is fitted to the measured shifts of 7 sites. So few sites make the known error itself unsure, and five of them are complex ions, which we calculated in salts of our own choice. Any hyperfine field from the 4f moments of Tb is left out."]}, "run_times": {"this_property": ["Our DFT code, r²SCAN single point with electric field gradients (12 atoms, 840 k-points): 2.6 min on 4 vCPUs (Intel Xeon).", "Our DFT code, r²SCAN single point with electric field gradients on a coarser k-mesh as a check (12 atoms, 400 k-points): 30 s on 4 vCPUs (Intel Xeon).", "Our DFT code, r²SCAN single point (12 atoms, 400 k-points): 17 s on 16 vCPUs (AMD EPYC).", "Together these used 17 vCPU-minutes."]}}